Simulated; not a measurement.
{"formula": "Ni3Ru2Ir4", "space_group": "C2/m", "property": "optical response and colour of a metal", "method": {"name": "r²SCAN", "program": "dft", "known_error": "In our tests on 21 metals, its reflectance near 633 nm missed the measured one by 4 percentage points in the median, but by 19 to 28 in copper, TiN and AuAl₂, and in an earlier test by 38 in VN."}, "notes": ["The spectrum is that of independent particles, without local fields or spin–orbit coupling. The free electrons' damping isn't calculated, but taken as 0.1 eV. The transitions between bands are smeared by 0.1 eV, and their lifetimes, which would smooth peaks and dips, are left out.", "A reflectance is a flat surface's at normal incidence, and the colour is that of its mirror reflection in daylight. They and ε are means over polarisations. The film is free-standing and has that mean ε, and the sunlight is AM1.5G. The sphere is far smaller than the wavelength, and a value for a range is a mean over photon energy.", "The lowest plasmon is taken as the first energy at which ε₁ rises through zero with an ε₂ under 2, or under 5 if that zero is sharp."], "values": {"unscreened_plasma_energy_of_free_electrons_eV": 4.77, "least_unscreened_plasma_energy_over_polarisations_eV": 3.61, "polarisation_of_plasmon_and_onset": "in the direction in which the crystal conducts best", "lowest_plasmon_eV": null, "interband_onset_eV": null, "reflectance_percent": {"450 nm": 74, "550 nm": 76, "633 nm": 77, "650 nm": 77}, "permittivity_at_633_nm": {"ε1": -28, "ε2": 48}, "interband_ε2": {"0.5 eV": 169, "0.75 eV": 109, "1 eV": 83, "1.25 eV": 70, "1.5 eV": 67, "2 eV": 46, "3 eV": 20, "5 eV": 6.4}, "plasmonic_quality_−ε1/ε2_at_633_nm": 0.57, "colour_CIELAB": {"L*": 90, "a*": 0, "b*": 1, "C*": 1}, "sunlight_absorbed_by_an_opaque_piece_percent": 24, "daylight_through_a_10_nm_film_percent": 8, "width_of_hyperbolic_range_eV": 0.0, "absorption_of_a_small_sphere_in_water_um2_per_um3": {"400 to 700 nm": 6.7, "700 to 1350 nm": 1.9}, "mean_interband_ε2_from_800_to_2500_nm": 92}, "structure": {"cell": {"a": 8.433, "b": 3.704, "c": 7.882, "beta": 109.43}, "sites": [["Ni", "2a", 0, 0, 0], ["Ni", "4i", 0.3324, 0, 0.4431], ["Ru", "4i", 0.3324, 0, 0.775], ["Ir", "4i", 0.0064, 0, 0.3407], ["Ir", "4i", 0.3359, 0, 0.1112]], "relaxed_in": "r²SCAN", "starting_structure": "a calculated one from the Alexandria database"}, "ground_state": {"method": "r²SCAN", "program": "dft", "energy_above_hull_meV_per_atom": 57, "magnetic_order": "none"}, "notes_on_the_results": {"notes": ["The free electrons' plasma energy is 4.77 eV (5.4 at 41° from c, 5.1 along b and 3.6 at 22° from a). The plasmon is given for light polarised in the direction in which the crystal conducts best. That polarisation's ε₁ first rises through zero at 8.96 eV, but with an ε₂ of 2.8 that is too damped to count as a plasmon. With such a loss a zero counts only if its width is under a fifth of its energy, and this one's width is 4.76 eV. That polarisation has no plasmon up to 24 eV.", "For light polarised in the direction in which the crystal conducts best, the ε₂ of the transitions between bands is already over 1 at 0.3 eV, the lowest energy that is looked at, so no onset is given.", "The absorption of a small sphere of it in water has no strong, clear peak between 0.5 and 5 eV, but rises to 59 μm² per μm³ by 5 eV. The sphere's plasmon needs ε₁ near −3.5 and a small ε₂.", "From 0.50 eV to 1.56 eV, ε₁ is negative for one polarisation and positive for another. But to count as hyperbolic it has to be larger in size than ε₂ in both, and no such range is 0.05 eV wide. Within that stretch it comes nearest at 1.16 eV, where ε is −38 + 70i at 44° from c and 15 + 83i at 24° from a."]}, "run_times": {"this_property": ["r²SCAN single point with independent-particle optics (9 atoms, 576 k-points, 288-point k-mesh for the optics, 162 bands, k·p interpolation between the k-points): 3.0 min on 4 vCPUs (AMD EPYC)."]}}